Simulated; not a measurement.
{"guest": "Ni", "face": "Al₃Ti(110)", "about": "Ni in place of Ti, from the face inwards. That bears on whether it gathers at the face of a growing film of Al3Ti, or is buried in it. The face was cut from the crystal with a = 3.83, c = 8.61 Å, with Al outermost.", "method": "Plane-wave PAW DFT in VASP 6.6.1, with its usual datasets at 450 eV. rev-vdW-DF2 made the structures, from the proposals of the learned potential PET-MAD. RPBE, BEEF-vdW and r²SCAN+rVV10 are single points on those, with all lengths scaled to each one's own lattice. The face is an ideal one, in a small cell with no other defect, and energies are electronic unless they say otherwise. The slab is Al42Ti12, 10.8 Å thick with its lowest 18 atoms held, in a cell of 0.70 nm² by 24.3 Å. Its k-mesh is 3×3 for structures and 4×4 shifted for energies, which are extrapolated from a Gaussian smearing of 0.2 eV, and have a dipole correction. The slab's runs have no spin, and each state was tested for a magnet from one start in rev-vdW-DF2. Against rev-vdW-DF2's, lengths are +1.0% in RPBE, +0.1% in BEEF-vdW, -0.4% in r²SCAN+rVV10. The guest is counted from ferromagnetic solid Ni, and the atom that it replaces from solid Ti, which needn't be in equilibrium with this compound.", "search": "One Ti atom was replaced in each of 2 of its planes. At each site, PET-MAD relaxed 32 starts up to 1.5 Å off the site, and DFT the lowest one or two that stayed within 2.4 Å of it and left the other atoms on theirs. Any structure in which whole planes of the film had slid was set aside, even if lower, since these values are for the unfaulted film. The guest may be lower between the atoms, on top of the face, or where a neighbour has filled the site, none of which is sought here, and nor is any barrier.", "known_errors": ["Our check against measurements, mostly quoted ones, had only lone atoms in pure metals, with no halogen and only two on a lattice site. It added the interstitials' zero-point energies. For the deepest H's energy against the enthalpy of solution in the bulk, in 14 cases (H), rev-vdW-DF2 was off by a mean 0.11 eV (24% of their mean size), and by 21% in the changes between them, which met our mark. The first figure is 42% in RPBE, 52% in BEEF-vdW and 23% in r²SCAN+rVV10. For the face's state against the deepest, beside the enthalpy of segregation, in 15 cases (C, S, Si and H), rev-vdW-DF2 was off by a mean 0.29 eV (23% of their mean size), and by 56% in the changes between them, which missed our mark. The first figure is 25% in RPBE, 25% in BEEF-vdW and 30% in r²SCAN+rVV10. Those on a lattice site were off by 0.70 eV (50%) and 0.75 eV (79%), against measurements that we had marked beforehand as weak.", "In random samples, the differences between a case's states and tops moved by a mean 0.01 eV (1% of their mean size) and at most 0.10 eV, in 174 cases, with two more k-points each way in rev-vdW-DF2. Lone atoms' formation energies then moved by a mean 0.01 eV (1% of their mean size) and at most 0.14 eV, in 171 cases. The Bader charges' grid wasn't tested.", "Our DFT code, a second code with its own datasets, differed on the energies between states and tops by a mean 0.02 eV (1% of their mean size) and at most 0.14 eV, in 122 cases, and in r²SCAN+rVV10 by a mean 0.02 eV (1% of their mean size) and at most 0.15 eV, in 122 cases. It didn't repeat the formation energies.", "On lattice sites, a larger slab moved those differences in rev-vdW-DF2 by a mean 0.11 eV (13% of their mean size) and at most 0.53 eV, in 18 cases, and the formation energies by a mean 0.09 eV (5% of their mean size) and at most 0.59 eV, in 20 cases.", "Between the atoms, a larger slab moved those differences in rev-vdW-DF2 by a mean 0.08 eV (4% of their mean size) and at most 0.37 eV, in 9 cases, and the formation energies by a mean 0.05 eV (4% of their mean size) and at most 0.20 eV, in 9 cases.", "With three times the starts, on the same potential, 1 of 119 states and 1 of 15 tops were new or over 0.05 eV lower."], "sites": [{"site_under_the_outermost_atoms_Å": 1.3, "the_guest_lies": "in the site", "formation_energy_eV": {"rev-vdW-DF2": 1.08, "RPBE": 1.06, "BEEF-vdW": 1.02, "r²SCAN+rVV10": 1.34, "range": "0.32 eV, 28% of their mean size", "signs": "agree"}, "energy_over_that_at_4.0_Å_eV": {"rev-vdW-DF2": 0.24, "RPBE": 0.29, "BEEF-vdW": 0.24, "r²SCAN+rVV10": 0.29, "range": "0.05 eV, 19% of their mean size", "signs": "agree"}, "in_rev-vdW-DF2": {"move_off_the_site_Å": 0.28, "height_over_the_clean_face's_outermost_atoms_Å": -1.53, "nearest_neighbours_Å": {"Al": [2.43, 2.65, 2.66, 2.78, 2.78, 2.78, 2.79]}, "bader_charge_e": -1.06, "largest_move_of_a_film_atom_Å": 0.1, "it_and_its_neighbours_Å": "Ni 0.00 0.00 -1.53; Al 0.01 0.00 -3.96; Al -2.32 -1.23 -1.17; Al 2.33 1.23 -1.16; Al -2.21 1.27 -2.64; Al -0.19 -2.54 -2.64; Al 0.20 2.54 -2.64; Al 2.22 -1.27 -2.64"}}, {"site_under_the_outermost_atoms_Å": 4.0, "the_guest_lies": "in the site", "formation_energy_eV": {"rev-vdW-DF2": 0.84, "RPBE": 0.78, "BEEF-vdW": 0.78, "r²SCAN+rVV10": 1.05, "range": "0.27 eV, 31% of their mean size", "signs": "agree"}, "in_rev-vdW-DF2": {"move_off_the_site_Å": 0.13, "height_over_the_clean_face's_outermost_atoms_Å": -4.15, "nearest_neighbours_Å": {"Al": [2.53, 2.62, 2.63, 2.82, 2.82, 2.82, 2.83, 2.95, 2.96, 2.97, 2.97, 2.98]}, "bader_charge_e": -0.98, "largest_move_of_a_film_atom_Å": 0.09, "it_and_its_neighbours_Å": "Ni 0.00 0.00 -4.15; Al 0.00 0.00 -6.68; Al 2.31 1.22 -3.96; Al -2.31 -1.23 -3.96; Al 0.19 2.53 -5.38; Al 2.21 -1.27 -5.38; Al -2.21 1.26 -5.38; Al -0.20 -2.54 -5.38; Al 0.00 0.00 -1.20; Al 0.19 2.54 -2.64; Al 2.21 -1.28 -2.64; Al -2.22 1.27 -2.64; Al -0.20 -2.56 -2.64"}}], "run_times": ["rev-vdW-DF2 single points on a crystal at several volumes in VASP, 3 runs (1 to 4 atoms): 356 to 546 s each on 16 vCPUs (AMD EPYC).", "RPBE single points on a crystal at several volumes in VASP, 3 runs (1 to 4 atoms): 41 to 63 s each on 16 vCPUs (AMD EPYC).", "BEEF-vdW single points on a crystal at several volumes in VASP, 3 runs (1 to 4 atoms): 380 to 553 s each on 16 vCPUs (AMD EPYC).", "r²SCAN+rVV10 single points on a crystal at several volumes in VASP, 3 runs (1 to 4 atoms): 106 to 242 s each on 16 vCPUs (AMD EPYC).", "a search with the learned potential PET-MAD, 3 runs (54 atoms): 29 to 65 s each on 16 vCPUs (AMD EPYC, Intel Xeon).", "rev-vdW-DF2 relaxation of a slab in VASP, with the learned potential PET-MAD choosing the steps, 4 runs (54 atoms): 419 to 758 s each on 16 vCPUs (AMD EPYC, Intel Xeon).", "rev-vdW-DF2 single point on a slab in VASP, with Bader's charges by critic2, 3 runs (54 atoms): 371 to 1,061 s each on 16 vCPUs (AMD EPYC, Intel Xeon).", "RPBE, BEEF-vdW and r²SCAN+rVV10 single points on a slab in VASP, 3 runs (54 atoms): 2,070 to 2,570 s each on 16 vCPUs (AMD EPYC).", "rev-vdW-DF2 test for spin in VASP, 3 runs (54 atoms): 953 to 1,337 s each on 16 vCPUs (AMD EPYC)."]}